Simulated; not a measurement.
{"formula": "C22H28N4O6", "space_group": "P-1", "property": "band gap", "method": {"name": "HSE06, without phonons or spin–orbit coupling, but for the values that name the coupling", "program": "dft", "known_error": "In our tests on crystals of molecules or rare-gas atoms, HSE06's gap was 2 to 4.6 eV narrower than our G₀W₀'s and 3.8 narrower than one measured band gap, though 0.3 above one edge of absorption."}, "notes": ["Coordinates of k are in the reciprocal axes of the conventional cell."], "values": {"band_gap_eV": 4.49, "gap_type": "direct", "valence_top_at": "zone-boundary point k = (0.5, 0, 0)", "conduction_bottom_at": "zone-boundary point k = (0.5, 0, 0)", "least_direct_gap_eV": 4.49, "band_gap_with_spin_orbit_eV": 4.49}, "structure": {"cell": {"a": 5.126, "b": 10.817, "c": 10.761, "alpha": 120.15, "beta": 92.78, "gamma": 100.07}, "sites": [["C", "2i", 0.0374, 0.453, 0.2668], ["C", "2i", 0.0553, 0.3412, 0.3075], ["C", "2i", 0.1234, 0.3478, 0.7209], ["C", "2i", 0.1375, 0.4534, 0.6827], ["C", "2i", 0.1738, 0.8407, 0.6417], ["C", "2i", 0.2106, 0.5743, 0.144], ["C", "2i", 0.2129, 0.4662, 0.177], ["C", "2i", 0.3156, 0.8721, 0.0604], ["C", "2i", 0.3704, 0.9948, 0.0299], ["C", "2i", 0.3932, 0.9882, 0.5419], ["C", "2i", 0.4005, 0.8597, 0.563], ["H", "2i", 0.02, 0.1826, 0.4218], ["H", "2i", 0.0821, 0.7938, 0.1526], ["H", "2i", 0.1859, 0.9437, 0.7447], ["H", "2i", 0.1949, 0.9709, 0.4846], ["H", "2i", 0.1988, 0.9769, 0.9533], ["H", "2i", 0.2523, 0.2707, 0.6815], ["H", "2i", 0.2782, 0.4588, 0.6125], ["H", "2i", 0.3485, 0.6976, 0.6842], ["H", "2i", 0.343, 0.5907, 0.0751], ["H", "2i", 0.346, 0.392, 0.1331], ["H", "2i", 0.3652, 0.0977, 0.1286], ["H", "2i", 0.3816, 0.7582, 0.4577], ["H", "2i", 0.4186, 0.0881, 0.6496], ["H", "2i", 0.4065, 0.1204, 0.3742], ["O", "2i", 0.1122, 0.8785, 0.1331], ["O", "2i", 0.2735, 0.31, 0.318], ["O", "2i", 0.4423, 0.7767, 0.0219], ["N", "2i", 0.0476, 0.6671, 0.1952], ["N", "2i", 0.1708, 0.7216, 0.6688]], "relaxed_in": "r²SCAN+rVV10", "starting_structure": "a measured one from the Crystallography Open Database"}, "ground_state": {"method": "r²SCAN+rVV10", "program": "dft", "energy_above_hull_meV_per_atom": 146, "band_gap_eV": 3.35, "magnetic_order": "none"}, "notes_on_the_results": {"notes": ["The valence bands are as high at the zone-boundary point k = (0, 0.5, 0), to within 0.01 eV.", "The conduction bands are as low at the zone-boundary point k = (0.5, −0.5, 0), to within 0.01 eV.", "Spin–orbit coupling doesn't change the gap in r²SCAN on this structure, and so is taken not to change HSE06's.", "The remaining notes are on the crystal's structure and ground state.", "Its volume ends 5% smaller than in the measured structure from which it began. The calculation leaves out thermal and zero-point expansion."]}, "run_times": {"this_property": ["HSE06 single point with band energies (60 atoms, 12 k-points, bands at 4 k-points): 22 s on 16 vCPUs (AMD EPYC).", "r²SCAN single point, 2 runs (60 atoms): 7 s (24 k-points) and 19 s (96 k-points) on 16 vCPUs (AMD EPYC).", "r²SCAN single point with band energies, 3 runs (60 atoms, 24 k-points): from 6 s (bands at 15 k-points) to 18 s (bands at 81 k-points) on 16 vCPUs (AMD EPYC), summing to 35 s.", "r²SCAN+SOC single point with band energies (60 atoms, 24 k-points, with a search for the band edges over many further k-points): 20 s on 16 vCPUs (AMD EPYC).", "Together these used 27 vCPU-minutes.", "Of these, the runs added for a study of the band edges with spin–orbit coupling (methods run: r²SCAN, r²SCAN+SOC) used 22 vCPU-minutes.", "A calculation may also rest on runs that weren't added for it."]}}